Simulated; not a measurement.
{"property": "how strain changes a hop's barrier", "host": "zinc-blende AlAs", "formula": "AlAs", "defect": "N on a site of As paired with a vacancy of As", "symbol": "N_As–v_As", "method": "Plane-wave PAW DFT, in a supercell of 256 sites with one k-point away from Γ, Gaussian smearing of 0.01 eV and no symmetry, at 0 K and without vibrations, dispersion or spin–orbit coupling. The starts are the lowest form and the highest saddle of the lowest path for long-range travel that a search with elastic bands had found in r²SCAN, without strain and with an older build. That path keeps the vacancy within 5.6 Å of the guest. r²SCAN relaxed the atoms to 0.005 eV/Å without strain, and to 0.01 at each strain of the series. The saddle, to twice those forces, came from a minimum-mode search that tested its curvature and order once but not its ends, and was mostly followed by relaxations across that mode and our own Newton steps along it. HSE06 and PBEsol each moved the atoms again, without strain. Each method has its own lattice and elastic constants, and its cutoff's middle is 570 eV in r²SCAN, 510 eV in HSE06 and 510 eV in PBEsol. Each relaxed cell was searched for lower electronic states. A strained one starts from the unstrained structure and magnetic order, so another form may come lower under strain. Dipoles come from the stress less the perfect supercell's, averaged over the defect's own symmetry. Charged formation energies have Kumagai and Oba's correction, with r²SCAN's static permittivity and its slope in the strain. Their dipoles take the band edge's own slope, in place of the program's estimated offset. A barrier is a plain difference of energies.", "known_error": "This kind missed its check against measurements. The main methods missed five measured migration volumes, all small, by 93% of their mean size on average. Only one was in a host with a gap, germanium, where r²SCAN has the right sign but over twice the size. No saddle's anisotropy was checked. A migration volume can depend on the supercell's size, mostly in oxides and Ge. In r²SCAN a larger supercell changed 13 of 77 migration volumes by over 10% and 0.5 Å³, with a median of 19% among those. Ten of them were among the 32 in oxides, and two among the five in Ge.", "definitions": "Strain and stress are positive in tension. The conventional cell's a lies along x and its b in the plane of x and y, and tensors are listed as xx, yy, zz, yz, xz and xy. The elastic dipole is minus the formation energy's slope in the strain, with the atoms' chemical potentials fixed. The relaxation volume is that energy's slope in the pressure, where 1 Å³ is 6.24 meV/GPa. It's the crystal's change of volume at a fixed number of sites. An atom's listed neighbours are only its nearest, and may leave out bonds that are over about a tenth longer. So these volumes and the series leave out the new site that a vacancy's atom may take elsewhere, which its formation volume and enthalpy would include. A charged defect's values depend on where its electrons go, and have the Fermi level tied to the valence band's top unless they name the conduction band. Where a strain splits either edge, dipoles and slopes take its mean. The barrier is the saddle's energy over the lowest form's, which needn't lie beside it, and leaves out the defect's formation. The migration dipole is the saddle's less the mean over the lowest form's orientations, and a positive migration volume means that pressure raises the barrier. Under biaxial strain the crystal is a film on the named plane with a free face, and under uniaxial stress a bar along the named direction with free sides, both by linear elasticity. Slopes are for the printed orientation under each equivalent plane or direction. The series takes at each sign the one that lowers the energy most, as if the defect could turn, and does so for the form and the saddle separately, so it gives the easiest copy of this hop, which needn't be enough for long-range travel. The barrier's slopes hold only while a strain splits the lowest form's orientations by less than kT.", "notes": ["This charge needn't be the stable one at a given Fermi level.", "The series changes the barrier by more than the margin at which the search met another saddle on this path. No such rival was strained, so at the larger strains this needn't be the barrier to travel."], "host_crystal": {"space_group": "F-43m", "a_b_c_Å": {"r²SCAN": [5.679, 5.679, 5.679], "HSE06": [5.682, 5.682, 5.682], "PBEsol": [5.674, 5.674, 5.674]}, "volume_per_atom_Å3": {"r²SCAN": 22.89, "HSE06": 22.94, "PBEsol": 22.83}, "bulk_modulus_GPa": {"r²SCAN": 76, "HSE06": 76, "PBEsol": 72}, "elastic_constants_in_r²SCAN_GPa": {"C11": 116, "C12": 55, "C44": 58}, "band_gap_eV": {"r²SCAN": 1.81, "HSE06": 2.09, "PBEsol": 1.34}, "gap_under_pressure_meV_per_GPa": {"r²SCAN": -19.6, "HSE06": -20.7, "PBEsol": -23.3}}, "lowest_form": {"charge": -1, "net_spin_μB": 0, "structure_in_r²SCAN": {"point_group_within_0.04_Å": "1", "in_words": "One N has 4 Al at 1.98 to 2.04 Å, and lies on a site of As, which in the perfect crystal has 4 neighbours at a mean 2.46 Å. A site of As, which in the perfect crystal has 4 neighbours at a mean 2.46 Å, is empty, with 3 Al at 2.00 to 2.11 Å and 1 Al at 2.45 Å from its middle. The host's other largest moves are Al by 0.73 Å, Al by 0.70 Å, Al by 0.59 Å and Al by 0.52 Å.", "nearest_atoms_Å": ["N 1.48 -1.42 0.03", "Al 2.57 -2.56 -1.17", "Al 0.04 2.26 0.95", "Al 2.62 -0.27 1.20", "Al 0.21 -2.52 1.13", "Al -2.90 0.44 0.99", "Al 0.35 0.02 -0.88", "Al -2.96 2.50 -1.06"]}, "Bader_charges_and_volumes_in_r²SCAN": "N -2.48 e and 22.7 Å³; the perfect host's Al +2.11 e and 7.2 Å³; the perfect host's As -2.11 e and 38.6 Å³", "elastic_dipole_eV": {"r²SCAN": [-17.7, -31.6, -30.2, 0.0, 0.5, -3.0], "HSE06": [-18.3, -32.7, -31.2, -0.1, 0.7, -2.8], "PBEsol": [-19.3, -31.4, -30.2, -0.1, 0.5, -3.0]}, "relaxation_volume_Å3": {"r²SCAN": -56.2, "HSE06": -58.1, "PBEsol": -60.0}, "relaxation_volume_with_the_Fermi_level_at_the_conduction_band_Å3": {"r²SCAN": -53.0, "HSE06": -54.7, "PBEsol": -56.3}}, "saddle": {"charge": -1, "net_spin_μB": 0, "structure_in_r²SCAN": {"point_group_within_0.04_Å": "1", "in_words": "One N has 4 Al at 1.99 to 2.04 Å, and lies 0.21 Å from a site of As, which in the perfect crystal has 4 neighbours at a mean 2.46 Å. One As lies between the sites, with 3 Al at 2.48 to 2.62 Å and 1 Al at 2.87 Å. A site of As, which in the perfect crystal has 4 neighbours at a mean 2.46 Å, is empty, with 4 Al at 2.19 to 2.38 Å from its middle. A site of As, which in the perfect crystal has 4 neighbours at a mean 2.46 Å, is empty, with 2 Al at 2.05 to 2.06 Å, 1 Al at 2.41 Å and 1 Al at 3.33 Å from its middle. The host's other largest moves are Al by 0.94 Å, Al by 0.61 Å, Al by 0.52 Å and Al by 0.50 Å.", "nearest_atoms_Å": ["N 1.20 -2.32 0.95", "As -0.48 0.99 -0.14", "Al 2.36 -3.49 -0.16", "Al 2.24 -1.06 2.09", "Al -0.07 -3.35 2.10", "Al 0.40 -1.27 -0.61", "Al -3.08 -0.49 2.10", "Al -2.96 1.82 -0.21", "Al 2.16 -0.98 -2.78", "Al 2.14 2.11 -0.46", "Al -0.35 2.16 -2.88", "Al -0.23 2.10 2.18"]}, "Bader_charges_and_volumes_in_r²SCAN": "N -2.48 e and 22.8 Å³; As -1.78 e and 35.5 Å³", "elastic_dipole_eV": {"r²SCAN": [-27.3, -14.8, -36.2, 4.3, 1.8, -3.6], "HSE06": [-28.5, -15.9, -37.3, 4.1, 1.8, -3.8], "PBEsol": [-28.2, -17.0, -36.5, 3.8, 1.3, -3.5]}, "relaxation_volume_Å3": {"r²SCAN": -55.3, "HSE06": -57.8, "PBEsol": -60.6}, "relaxation_volume_with_the_Fermi_level_at_the_conduction_band_Å3": {"r²SCAN": -52.1, "HSE06": -54.4, "PBEsol": -56.9}}, "hop": {"largest_moves_between_its_ends": "As by (-2.5, 0.0, 2.5) Å", "barrier_eV": {"r²SCAN": 2.29, "HSE06": 2.28, "PBEsol": 1.88}, "migration_dipole_eV": {"r²SCAN": [-0.8, 11.7, -9.7, 4.3, 1.8, -3.6], "HSE06": [-1.1, 11.5, -9.9, 4.1, 1.8, -3.8], "PBEsol": [-1.2, 10.0, -9.6, 3.8, 1.3, -3.5]}, "migration_volume_Å3": {"r²SCAN": 0.9, "HSE06": 0.3, "PBEsol": -0.6}, "slopes_of_the_barrier": {"meV_per_%_of_biaxial_strain": {"(0 0 1)": {"r²SCAN": -202, "HSE06": -197, "PBEsol": -184}, "(0 1 0)": {"r²SCAN": 216, "HSE06": 219, "PBEsol": 208}, "(1 0 0)": {"r²SCAN": -28, "HSE06": -26, "PBEsol": -17}}, "meV_per_%_of_strain_under_uniaxial_stress": {"[1 1 0]": {"r²SCAN": -62, "HSE06": -57, "PBEsol": -53}, "[1 -1 0]": {"r²SCAN": -136, "HSE06": -135, "PBEsol": -126}, "[1 0 -1]": {"r²SCAN": 125, "HSE06": 126, "PBEsol": 115}, "[0 1 1]": {"r²SCAN": -57, "HSE06": -55, "PBEsol": -47}, "[0 1 -1]": {"r²SCAN": 30, "HSE06": 29, "PBEsol": 31}, "[1 0 1]": {"r²SCAN": 88, "HSE06": 88, "PBEsol": 89}}}, "classical_rates_with_an_assumed_prefactor_of_1e13_per_s": {"at_400_°C": {"log10_of_hops_per_s": {"r²SCAN": -4.2, "HSE06": -4.1, "PBEsol": -1.1}, "factor_at_1_GPa_of_pressure": {"r²SCAN": 0.91, "HSE06": 0.97, "PBEsol": 1.1}, "range_of_the_methods_in_decades": 3.1}}}, "agreement_of_the_methods": "Each of the defect's volumes and slopes has 3 methods. Of the 14 that aren't close to zero, they differ on the sign of 1 (the migration volume), and their range is a median 9% of the largest size.", "series_in_r²SCAN": {"hydrostatic_pressure": {"volume_change_%": [-1.5, 0.0, 1.5], "pressure_GPa": [1.17, 0.0, -1.1], "lowest_form": {"mean_distance_from_N_to_its_4_nearest_Al_Å": [1.997, 2.007, 2.016], "mean_distance_from_an_empty_site_of_As_to_its_neighbours_Å": [2.116, 2.142, 2.168]}, "saddle": {"mean_distance_from_N_to_its_4_nearest_Al_Å": [1.994, 2.004, 2.014], "mean_distance_from_an_empty_site_of_As_to_its_neighbours_less_any_that_has_left_its_site_Å": [2.35, 2.375, 2.401]}, "barrier_eV": [2.297, 2.293, 2.284]}, "biaxial_strain_on_(0 0 1)_unless_another_is_named": {"strain_%": [-2.0, -1.0, 0.0, 1.0, 2.0], "stress_GPa": [-2.55, -1.23, 0.0, 1.15, 2.24], "volume_change_per_unit_strain": 1.05, "lowest_form": {"plane": ["(1 0 0)", "(1 0 0)", null, "(0 1 0)", "(0 1 0)"], "mean_distance_from_N_to_its_4_nearest_Al_Å": [1.994, 2.001, 2.007, 2.013, 2.02], "mean_distance_from_an_empty_site_of_As_to_its_neighbours_Å": [2.129, 2.135, 2.142, 2.166, 2.191]}, "saddle": {"plane": ["(0 1 0)", "(0 1 0)", null, "(0 0 1)", "(0 0 1)"], "mean_distance_from_N_to_its_4_nearest_Al_Å": [1.989, 1.997, 2.004, 2.009, 2.014], "mean_distance_from_an_empty_site_of_As_to_its_neighbours_less_any_that_has_left_its_site_Å": [2.343, 2.358, 2.375, 2.393, 2.41]}, "barrier_eV": [2.196, 2.247, 2.293, 2.187, 2.074]}, "uniaxial_stress_along_[1 1 0]_unless_another_is_named": {"strain_%": [-1.0, 0.0, 1.0], "stress_GPa": [-1.2, 0.0, 1.15], "volume_change_per_unit_strain": 0.52, "lowest_form": {"direction": ["[0 1 1]", null, "[1 -1 0]"], "mean_distance_from_N_to_its_4_nearest_Al_Å": [2.004, 2.007, 2.01], "mean_distance_from_an_empty_site_of_As_to_its_neighbours_Å": [2.138, 2.142, 2.151]}, "saddle": {"direction": ["[1 0 -1]", null, "[1 -1 0]"], "mean_distance_from_N_to_its_4_nearest_Al_Å": [2.001, 2.004, 2.006], "mean_distance_from_an_empty_site_of_As_to_its_neighbours_less_any_that_has_left_its_site_Å": [2.369, 2.375, 2.383]}, "barrier_eV": [2.255, 2.293, 2.221]}}, "run_times": ["r²SCAN relaxation and search for lower states of the perfect supercell, in the DFT code (256 atoms): 209 s on 32 vCPUs (AMD EPYC).", "r²SCAN relaxation and search for lower states, in the DFT code (255 atoms): 778 s on 32 vCPUs (AMD EPYC 9755).", "r²SCAN relaxations and searches for lower states under strain of the perfect supercell, in the DFT code, 7 runs (256 atoms): 354 to 927 s each on 32 vCPUs (AMD EPYC).", "r²SCAN relaxations and searches for lower states under strain, in the DFT code (255 atoms): 6,144 s on 32 vCPUs (AMD EPYC 9755).", "r²SCAN saddle search and search for lower states, in the DFT code (255 atoms): 2,724 s on 32 vCPUs (Intel Xeon 6975P-C).", "r²SCAN saddle searches and searches for lower states under strain, in the DFT code (255 atoms): 7,633 s on 32 vCPUs (Intel Xeon Platinum 8488C).", "HSE06 relaxation and search for lower states of the perfect supercell, in the DFT code (256 atoms): 82 s on one H200.", "HSE06 relaxation and search for lower states, in the DFT code (255 atoms): 97 s on one H100.", "HSE06 saddle search and search for lower states, in the DFT code (255 atoms): 125 s on one H100.", "PBEsol relaxation and search for lower states of the perfect supercell, in the DFT code (256 atoms): 132 s on 32 vCPUs (AMD EPYC).", "PBEsol relaxation and search for lower states, in the DFT code (255 atoms): 245 s on 32 vCPUs (Intel Xeon 6975P-C).", "PBEsol saddle search and search for lower states, in the DFT code (255 atoms): 302 s on 32 vCPUs (Intel Xeon 6975P-C)."]}